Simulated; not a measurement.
{"material": "amorphous C₈₀H₁₅B₅ at 1.950 g/cm³", "family": "covalent amorphous films", "design": {"base": "C", "second": "B", "second_percent": 5, "third": "H", "third_percent": 15, "fourth": null, "fourth_percent": 0, "packing": 63}, "nominal_atomic_percent": {"B": 5.0, "C": 80.0, "H": 15.0}, "method": "One cell of this glass, which learned potentials quenched from the melt and DFT then relaxed. One cell's values scatter about the glass's. Springs hindered gas molecules from forming while it was hot, and where there is Si they also hinder any O from bonding to C or H. The density is an input. So fast a quench leaves far more dangling bonds than a real film has, and the composition may really crystallise or unmix. VASP then calculated the cells in r²SCAN+rVV10 at one k-point, without spin. A cell counts as relaxed if no force is over 0.15 eV/Å. A learned potential proposes how the ions follow a strain or a field, and directions in which it slides are pinned. That can leave one cell's modulus a fifth too high. The moduli are Voigt's averages, an upper bound. Neighbours are counted within 0.4 Å of the sum of their covalent radii but not across four-membered rings, and their means are over the atoms other than hydrogen. The mean bond length averages each kind of bond's median, and leaves out bonds to hydrogen. The formation energy is from the elements' crystals and molecules, whose runs had their own cutoff and k-meshes, with no correction. The electrons' responses are plain r²SCAN's. The spectrum is of independent electrons on a finer mesh, with the empty bands raised by HSE06's shift. The index is at 633 nm, from ε∞ in a finite field, with that spectrum's dispersion. A defect's absorption can pull a cell's index below √ε∞.", "check_against_measurements": {"summary": "Against measurements on deposited films, at their measured densities, this method's mean error, and its root-mean-square error in a change, were: Young's modulus 15% high and 31% (9 cases, and 4 with no value); index 31% high and 76% (10 cases, and 7 with no value); dielectric constant κ 4% low and 23% (13 cases, and 1 with no value). Over amorphous materials of all sorts, they were 1% high and 2% for 50 bond lengths, and 1% high and 13% for 53 coordination numbers. The index did no better than predicting no change. No formation energy or thermal conductivity was compared.", "properties": {"Young's modulus": {"bar": "missed, with an error in a change of 31%, against a bar of 22% and 143% for predicting no change", "least_change_taken_as_resolved": "37%"}, "dielectric constant κ": {"bar": "missed, with an error in a change of 23%, against a bar of 15% and 40% for predicting no change", "least_change_taken_as_resolved": "27%"}, "mean bond length": {"bar": "missed, with an error in a change of 2.7% among films, against a bar of 2% and 22% for predicting no change", "least_change_taken_as_resolved": "4%"}, "mean coordination number": {"bar": "missed, with an error in a change of 13% (15% among films), against a bar of 10% and 69% for predicting no change", "least_change_taken_as_resolved": "17%"}}, "failed": {"refractive index": "an error in a change of 76%, against a bar of 3.5% and 18% for predicting no change"}}, "atoms_in_the_cell": {"B": 5, "C": 88, "H": 17}, "density_g_per_cm3": 1.95, "youngs_modulus_gpa": 177.229, "mean_coordination": 3.108, "mean_bond_length_angstrom": 1.447, "formation_energy_ev_per_atom": 0.4, "pressure_gpa": 3.734, "bulk_modulus_gpa": 113.224, "shear_modulus_gpa": 71.514, "failures": [], "structure_from_the_learned_potential": {"cubic_cell_side_angstrom": 9.867, "positions_angstrom": {"B": [[2.965, 7.825, 6.21], [5.91, 3.461, 2.215], [2.507, 7.467, 8.52], [9.694, 2.444, 8.664], [7.429, 6.468, 1.957]], "C": [[6.43, 9.231, 4.1], [1.769, 5.349, 0.033], [6.019, 8.521, 1.104], [7.094, 8.02, 7.471], [8.713, 2.258, 2.612], [1.488, 6.82, 9.611], [2.543, 4.991, 1.166], [6.347, 8.859, 8.484], [1.363, 4.206, 9.261], [0.936, 0.856, 6.117], [1.503, 0.582, 8.997], [1.958, 2.924, 9.497], [7.787, 5.066, 2.576], [5.393, 0.8, 7.185], [8.561, 5.978, 7.814], [1.359, 9.548, 5.252], [0.998, 5.406, 4.931], [2.304, 4.9, 4.688], [8.605, 7.875, 3.35], [4.572, 4.147, 1.958], [2.808, 6.851, 7.204], [6.186, 3.002, 9.182], [6.662, 3.734, 5.629], [9.437, 9.695, 2.109], [8.376, 2.622, 3.971], [2.985, 5.182, 3.509], [5.947, 0.565, 3.539], [6.638, 7.77, 2.166], [7.363, 3.472, 4.38], [5.121, 9.706, 1.24], [7.791, 2.57, 7.593], [0.426, 6.301, 4.026], [7.481, 7.212, 9.541], [2.785, 9.08, 5.49], [8.579, 2.239, 0.031], [5.677, 0.823, 2.236], [6.686, 4.246, 3.326], [5.082, 0.754, 9.781], [3.225, 8.691, 9.242], [5.445, 4.476, 5.337], [2.83, 0.299, 9.205], [0.27, 5.175, 6.125], [2.858, 8.497, 0.816], [8.514, 5.134, 0.216], [5.741, 3.539, 7.928], [9.462, 1.008, 6.435], [7.237, 8.006, 6.1], [8.569, 2.948, 1.36], [1.157, 1.887, 9.051], [4.328, 4.86, 3.164], [1.799, 3.265, 6.435], [7.918, 6.337, 0.575], [5.46, 4.814, 3.993], [8.992, 5.005, 8.741], [5.628, 0.134, 8.476], [8.372, 4.306, 1.371], [7.198, 8.348, 3.278], [8.988, 1.925, 7.361], [5.907, 2.075, 1.639], [6.562, 8.244, 9.756], [7.745, 7.032, 8.212], [1.738, 7.75, 0.923], [9.017, 6.052, 6.485], [4.503, 3.977, 7.526], [3.2, 1.536, 5.553], [4.299, 4.302, 6.195], [5.152, 9.76, 6.035], [1.066, 6.418, 2.764], [3.792, 0.167, 5.524], [3.206, 2.687, 0.205], [9.086, 7.057, 4.352], [0.813, 7.563, 2.029], [0.712, 4.119, 6.945], [2.218, 5.591, 2.409], [3.519, 3.882, 1.078], [9.188, 0.976, 2.438], [3.691, 9.264, 1.806], [8.407, 7.021, 5.62], [7.518, 2.652, 8.99], [6.266, 8.951, 5.438], [2.931, 3.903, 5.589], [9.577, 8.343, 2.377], [1.916, 1.868, 6.236], [0.18, 4.045, 8.355], [3.678, 1.316, 9.682], [6.784, 3.306, 6.935], [5.739, 2.044, 0.293], [3.612, 2.672, 4.969]], "H": [[4.598, 1.527, 7.272], [4.39, 2.73, 4.233], [6.302, 1.361, 6.967], [2.523, 5.832, 7.014], [0.79, 9.683, 8.726], [0.662, 8.728, 5.4], [4.276, 8.538, 9.055], [3.888, 8.655, 2.693], [0.467, 6.935, 9.239], [3.66, 3.959, 8.193], [8.85, 2.0, 4.709], [8.586, 1.158, 0.176], [6.026, 1.414, 4.206], [1.262, 9.851, 4.199], [8.757, 0.348, 5.931], [8.591, 5.17, 3.302], [3.179, 0.298, 2.157]]}}, "structure_relaxed_by_dft": {"cubic_cell_side_angstrom": 9.867, "positions_angstrom": {"B": [[2.986, 7.806, 6.244], [5.912, 3.438, 2.227], [2.501, 7.498, 8.506], [9.704, 2.483, 8.727], [7.217, 6.311, 1.84]], "C": [[6.443, 9.22, 4.045], [1.797, 5.395, 0.01], [5.909, 8.424, 1.053], [6.978, 7.951, 7.437], [8.769, 2.258, 2.681], [1.464, 6.844, 9.571], [2.598, 5.045, 1.127], [6.195, 8.753, 8.427], [1.378, 4.234, 9.271], [0.948, 0.864, 6.187], [1.478, 0.602, 9.03], [1.973, 2.946, 9.499], [7.842, 5.076, 2.587], [5.621, 0.83, 7.114], [8.458, 5.917, 7.783], [1.389, 9.574, 5.289], [1.043, 5.473, 4.96], [2.321, 4.933, 4.702], [8.614, 7.921, 3.358], [4.591, 4.144, 1.952], [2.866, 6.821, 7.231], [6.193, 3.03, 9.194], [6.7, 3.789, 5.641], [9.448, 9.695, 2.089], [8.415, 2.629, 4.013], [2.995, 5.18, 3.504], [5.949, 0.558, 3.523], [6.647, 7.716, 2.096], [7.391, 3.504, 4.406], [5.124, 9.702, 1.206], [7.81, 2.624, 7.627], [0.483, 6.386, 4.048], [6.921, 6.831, 9.383], [2.809, 9.091, 5.55], [8.618, 2.248, 0.068], [5.727, 0.809, 2.194], [6.714, 4.254, 3.323], [5.081, 0.759, 9.734], [3.197, 8.731, 9.216], [5.468, 4.512, 5.34], [2.816, 0.329, 9.177], [0.298, 5.229, 6.154], [2.838, 8.517, 0.798], [8.34, 5.02, 0.156], [5.775, 3.592, 7.935], [9.485, 1.004, 6.51], [7.254, 8.029, 6.086], [8.651, 2.951, 1.408], [1.157, 1.911, 9.074], [4.338, 4.833, 3.161], [1.825, 3.301, 6.464], [7.324, 5.935, 0.421], [5.474, 4.829, 3.997], [8.94, 4.982, 8.735], [5.648, 0.126, 8.424], [8.454, 4.292, 1.404], [7.189, 8.312, 3.213], [8.983, 1.943, 7.422], [5.973, 2.058, 1.615], [6.195, 7.996, 9.657], [7.473, 6.842, 8.133], [1.709, 7.778, 0.885], [9.014, 6.093, 6.496], [4.521, 4.033, 7.533], [3.217, 1.561, 5.622], [4.32, 4.345, 6.209], [5.223, 9.789, 5.999], [1.1, 6.446, 2.769], [3.814, 0.18, 5.599], [3.238, 2.715, 0.175], [9.126, 7.145, 4.368], [0.776, 7.551, 1.977], [0.721, 4.177, 6.965], [2.258, 5.629, 2.41], [3.545, 3.904, 1.04], [9.229, 0.958, 2.509], [3.676, 9.302, 1.783], [8.422, 7.072, 5.636], [7.528, 2.678, 9.045], [6.303, 8.949, 5.391], [2.956, 3.919, 5.597], [9.539, 8.319, 2.314], [1.927, 1.908, 6.289], [0.189, 4.079, 8.378], [3.687, 1.341, 9.62], [6.815, 3.369, 6.963], [5.774, 2.024, 0.256], [3.63, 2.677, 5.0]], "H": [[4.927, 1.662, 7.153], [4.448, 2.714, 4.306], [6.615, 1.215, 6.903], [2.588, 5.789, 7.109], [0.747, 9.694, 8.815], [0.685, 8.752, 5.411], [4.24, 8.582, 9.025], [3.855, 8.711, 2.691], [0.443, 6.923, 9.174], [3.673, 3.954, 8.192], [8.848, 1.987, 4.769], [8.631, 1.161, 0.207], [6.026, 1.405, 4.2], [1.311, 0.047, 4.242], [8.784, 0.296, 6.06], [8.612, 5.242, 3.331], [3.173, 0.355, 2.109]]}}, "run_times": ["melt and quenches on learned NEPs in LAMMPS, and an anneal on PET-MAD-S 1.6, 6 runs (110 to 111 atoms): 5,771 to 8,808 s each on 4 vCPUs (AMD EPYC).", "r²SCAN+rVV10 relaxation in VASP, 6 runs (110 to 111 atoms): 288 to 899 s each on 16 vCPUs (AMD EPYC, Intel Xeon).", "a step, with no result, 4 runs: 28 to 3,616 s each on 16 vCPUs (Intel Xeon).", "r²SCAN+rVV10 elastic constants in VASP, 6 runs (110 to 111 atoms): 488 to 1,002 s each on 16 vCPUs (AMD EPYC, Intel Xeon).", "HSE06 levels in VASP, 4 runs (110 to 111 atoms): 55 to 157 s each on 16 vCPUs (AMD EPYC, Intel Xeon).", "r²SCAN optical spectrum in VASP, 4 runs (110 to 111 atoms): 176 to 349 s each on 16 vCPUs (AMD EPYC, Intel Xeon)."]}